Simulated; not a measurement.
{"series": "Guests making the same hops into vacancies of amorphous Co₅₀Zr₅₀: hop 2, between sites of Co", "what_changes": "the guest", "about": "These values are gathered from the members' own records, and the series may have further members that aren't given here. A pair of members is compared in the methods that have both. The methods disagree on it if two put it in opposite orders, each by more than any stated margin, and it's otherwise too close to tell if one is within that margin. Signs are counted likewise. A percentage is null where the mean size is within the margin. Agreement between methods doesn't show that they're right.", "quantities": [{"quantity": "the energy of putting the guest on that site, against both elements, in eV", "methods_and_checks": ["Plane-wave PAW DFT, on paths that a learned potential proposed, in cells of 100 to 120 atoms that learned potentials quenched. The other methods are single points on them, and PBEsol's and RPBE's are scaled to their own volumes. This missed its check. In 14 cases in glasses of metals alone, changes between guests in the main method's mean activation over the host's own atom were set against those in measured activation energies of diffusion (Hahn et al., 1987; Dörner and Mehrer, 1991; Sharma et al., 1994; Faupel et al., 2003). They were off by a mean of 0.28 eV, or 99% of their measured size, and 3 of the 6 over 0.3 eV had the right sign. No barrier, binding, substitution energy or vacancy's energy was checked by itself. Sites differ, and one guest's barriers in one host scatter by a median 60% of their mean."], "members": [{"member": "Li"}, {"member": "Be"}, {"member": "B"}, {"member": "Na"}, {"member": "Mg"}, {"member": "Al"}, {"member": "Si"}, {"member": "P"}, {"member": "K"}, {"member": "Ti"}, {"member": "V"}, {"member": "Cr"}, {"member": "Mn"}, {"member": "Ni"}, {"member": "Cu"}, {"member": "Zn"}, {"member": "Ga"}, {"member": "Ge"}, {"member": "Y"}, {"member": "Zr"}, {"member": "Nb"}, {"member": "Mo"}, {"member": "Ru"}, {"member": "Rh"}, {"member": "Pd"}, {"member": "Ag"}, {"member": "In"}, {"member": "Sn"}, {"member": "Sb"}, {"member": "La"}, {"member": "Hf"}, {"member": "Ta"}, {"member": "Re"}, {"member": "Ir"}, {"member": "Pt"}, {"member": "Au"}, {"member": "Bi"}]}, {"quantity": "the guest's binding to the vacancy, positive where they attract, in eV", "methods_and_checks": ["Plane-wave PAW DFT, on paths that a learned potential proposed, in cells of 100 to 120 atoms that learned potentials quenched. The other methods are single points on them, and PBEsol's and RPBE's are scaled to their own volumes. This missed its check. In 14 cases in glasses of metals alone, changes between guests in the main method's mean activation over the host's own atom were set against those in measured activation energies of diffusion (Hahn et al., 1987; Dörner and Mehrer, 1991; Sharma et al., 1994; Faupel et al., 2003). They were off by a mean of 0.28 eV, or 99% of their measured size, and 3 of the 6 over 0.3 eV had the right sign. No barrier, binding, substitution energy or vacancy's energy was checked by itself. Sites differ, and one guest's barriers in one host scatter by a median 60% of their mean."], "members": [{"member": "Li"}, {"member": "Be"}, {"member": "B"}, {"member": "Na"}, {"member": "Mg"}, {"member": "Al"}, {"member": "Si"}, {"member": "P"}, {"member": "K"}, {"member": "Ti"}, {"member": "V"}, {"member": "Cr"}, {"member": "Mn"}, {"member": "Ni"}, {"member": "Cu"}, {"member": "Zn"}, {"member": "Ga"}, {"member": "Ge"}, {"member": "Y"}, {"member": "Zr"}, {"member": "Nb"}, {"member": "Mo"}, {"member": "Ru"}, {"member": "Rh"}, {"member": "Pd"}, {"member": "Ag"}, {"member": "In"}, {"member": "Sn"}, {"member": "Sb"}, {"member": "La"}, {"member": "Hf"}, {"member": "Ta"}, {"member": "Re"}, {"member": "Ir"}, {"member": "Pt"}, {"member": "Au"}, {"member": "Bi"}]}, {"quantity": "the hop's barrier, in eV", "methods_and_checks": ["Plane-wave PAW DFT, on paths that a learned potential proposed, in cells of 100 to 120 atoms that learned potentials quenched. The other methods are single points on them, and PBEsol's and RPBE's are scaled to their own volumes. This missed its check. In 14 cases in glasses of metals alone, changes between guests in the main method's mean activation over the host's own atom were set against those in measured activation energies of diffusion (Hahn et al., 1987; Dörner and Mehrer, 1991; Sharma et al., 1994; Faupel et al., 2003). They were off by a mean of 0.28 eV, or 99% of their measured size, and 3 of the 6 over 0.3 eV had the right sign. No barrier, binding, substitution energy or vacancy's energy was checked by itself. Sites differ, and one guest's barriers in one host scatter by a median 60% of their mean."], "members": [{"member": "Li"}, {"member": "Be"}, {"member": "B"}, {"member": "Na"}, {"member": "Mg"}, {"member": "Al"}, {"member": "Si"}, {"member": "P"}, {"member": "K"}, {"member": "Ti"}, {"member": "V"}, {"member": "Cr"}, {"member": "Mn"}, {"member": "Co"}, {"member": "Ni"}, {"member": "Cu"}, {"member": "Zn"}, {"member": "Ga"}, {"member": "Ge"}, {"member": "Y"}, {"member": "Zr"}, {"member": "Nb"}, {"member": "Mo"}, {"member": "Ru"}, {"member": "Rh"}, {"member": "Pd"}, {"member": "Ag"}, {"member": "In"}, {"member": "Sn"}, {"member": "Sb"}, {"member": "La"}, {"member": "Hf"}, {"member": "Ta"}, {"member": "Re"}, {"member": "Ir"}, {"member": "Pt"}, {"member": "Au"}, {"member": "Bi"}]}, {"quantity": "the energy of forming the vacancy beside the guest and making the hop, over that for the host's own atom, in eV", "methods_and_checks": ["Plane-wave PAW DFT, on paths that a learned potential proposed, in cells of 100 to 120 atoms that learned potentials quenched. The other methods are single points on them, and PBEsol's and RPBE's are scaled to their own volumes. This missed its check. In 14 cases in glasses of metals alone, changes between guests in the main method's mean activation over the host's own atom were set against those in measured activation energies of diffusion (Hahn et al., 1987; Dörner and Mehrer, 1991; Sharma et al., 1994; Faupel et al., 2003). They were off by a mean of 0.28 eV, or 99% of their measured size, and 3 of the 6 over 0.3 eV had the right sign. No barrier, binding, substitution energy or vacancy's energy was checked by itself. Sites differ, and one guest's barriers in one host scatter by a median 60% of their mean."], "members": [{"member": "Li"}, {"member": "Be"}, {"member": "B"}, {"member": "Na"}, {"member": "Mg"}, {"member": "Al"}, {"member": "Si"}, {"member": "P"}, {"member": "K"}, {"member": "Ti"}, {"member": "V"}, {"member": "Cr"}, {"member": "Mn"}, {"member": "Ni"}, {"member": "Cu"}, {"member": "Zn"}, {"member": "Ga"}, {"member": "Ge"}, {"member": "Y"}, {"member": "Zr"}, {"member": "Nb"}, {"member": "Mo"}, {"member": "Ru"}, {"member": "Rh"}, {"member": "Pd"}, {"member": "Ag"}, {"member": "In"}, {"member": "Sn"}, {"member": "Sb"}, {"member": "La"}, {"member": "Hf"}, {"member": "Ta"}, {"member": "Re"}, {"member": "Ir"}, {"member": "Pt"}, {"member": "Au"}, {"member": "Bi"}]}]}